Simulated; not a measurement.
{"material": "Pnma PtSi(101) on C2/m NbAs₂(20-1)", "family": "joints between two conductors", "design": {"substrate": "NbAs2", "film": "PtSi", "fit": 1}, "method": "One abrupt interface between two stoichiometric slabs in vacuum, at 0 K, with the film strained to the substrate. Indices are on the axes of each space group's standard setting. Each crystal was relaxed beforehand in r²SCAN+rVV10 in VASP. The learned potential PET-MAD ranked its faces and endings, and with D3 chose the arrangement, and but for magnetic metals and some other magnets set the film's thinning and inner displacements and each slab's far face, which DFT holds as they are. r²SCAN+rVV10 in our DFT code (PAW, 480 eV, dipole correction) relaxed up to 6 Å on each side of the interface, and the same atoms of each slab alone, for up to three pairs of endings. The values are those of the pair with the highest work of separation less the cost of its two cuts, which is the potential's less what the bare slabs gain in DFT.", "check_against_measurements": {"summary": "The works were compared with published values for 30 pairs. The 6 pairs of solid elements, whose values rest on estimated surface energies, were 0.27 J/m² off (root mean square), but the 24 of a metal on a carbide, nitride or boride, mostly measured as liquid drops and then raised by 28% (the median by which the solid metals' calculated surface energies exceed their liquids' measured surface tensions), were 1.3 J/m² too high on average, and their differences hardly beat predicting none (1.15 against 1.26 J/m²). The work functions of 41 faces, nearly all of elements, were 0.31 eV off, and 0.11 eV too low on average. Works between other compounds, and the distance, are unchecked. About a fifth of the library was added after this comparison: most of its magnets, ordered alloys and semimetals, every crystal of over 24 atoms, and those with Pr, Nd or a noble gas.", "properties": {"work of separation": {"bar": "missed, with an error in a change of 1.18 J/m², against a bar of 0.45 and 1.44 for predicting no change", "least_change_taken_as_resolved": "1.45 J/m²"}, "contact potential": {"bar": "missed, with an error in a change of 0.41 eV, against a bar of 0.30 and 0.82 for predicting no change", "least_change_taken_as_resolved": "0.45 eV"}}}, "warnings": ["Nothing tests how far the two crystals would react in time, or whether this interface could be grown. Other faces, endings or oxygen contents can give very different values."], "caution": "Some of these results are doubtful; see the notes after them.", "substrate": {"formula": "NbAs2", "space_group": "C2/m", "lattice_lengths_A": [9.362, 3.405, 7.82], "face": "(20-1)", "cells_in_the_ending": 1, "outer_planes_before_relaxing": "As₂, Nb at 0.8 Å, Nb at 1.9 Å, As₂ at 2.6 Å", "on_the_relaxed_bare_face": "each element's outermost atom lies at a depth of 0.0 Å for As and 0.8 Å for Nb", "bare_work_function_eV": 5.05}, "film": {"formula": "PtSi", "space_group": "Pnma", "lattice_lengths_A": [5.611, 3.606, 5.932], "face": "(101)", "cells_in_the_ending": 1, "outer_planes_before_relaxing": "Pt₂Si, Si at 0.9 Å, Si at 1.7 Å, Pt₂Si at 2.5 Å", "on_the_relaxed_bare_face": "each element's outermost atom lies at a depth of 0.0 Å for Si and 0.2 Å for Pt", "note": "The lattice lengths are the unstrained crystal's, and the bare levels the strained film's.", "bare_work_function_eV": 5.14}, "fit": "4 cells of PtSi(101) on 5 of NbAs₂(20-1), with [010] along [112], in 116.8 Å² and 186 atoms; the film is strained by +1.9% and −2.8% in the plane and +0.7% along its normal", "values": {"work_of_separation_J_per_m2": 2.08, "shortest_distance_across_A": 2.34, "contact_potential_eV": 0.09}, "standard_errors": {}, "definitions": {"work_of_separation_J_per_m2": "The energy to part the interface into two relaxed slabs, with the film still strained.", "shortest_distance_across_A": "The shortest distance between an atom of the substrate and one of the film.", "contact_potential_eV": "The film's work function less the substrate's, on the bare faces that join."}, "search": ["the learned potential PET-MAD, with D3's dispersion, relaxed 32 placings, and has a work of separation of 2.29 J/m² for this one", "NbAs₂ ends, before relaxing and in one cell of its face, in As₂, Nb at 0.8 Å, Nb at 1.9 Å, As₂ at 2.6 Å", "PtSi ends, before relaxing and in one cell of its face, in Pt₂Si, Si at 0.9 Å, Si at 1.7 Å, Pt₂Si at 2.5 Å"], "other_endings": [], "bonding": "shortest distance across 2.34 Å (Si–As, the film's atom first); contacts within 1.17 times their covalent radii and 0.7 Å of both atoms' shortest: Si–As 1.7 per nm² at 2.34–2.44 Å, Pt–As 9.4 per nm² at 2.42–2.82 Å, Si–Nb 0.9 per nm² at 2.89 Å, Pt–Nb 4.3 per nm² at 3.04–3.35 Å", "structure": {"cell_A": [[1.702, 6.859, 0.0], [-15.32, 6.859, 0.0], [0.0, 0.0, 38.4]], "symbols": "As As Nb Nb As As As As Nb Nb As As As As Nb Nb As As As As Nb Nb As As As As Nb Nb As As As As Nb Nb As As As As Nb Nb As As As As Nb Nb As As As As Nb Nb As As As As Nb Nb As As As As Nb Nb As As As As Nb Nb As As As As Nb Nb As As As As Nb Nb As As As As Nb Nb As As Pt Pt Si Si Si Si Pt Pt Pt Pt Si Si Si Si Pt Pt Pt Pt Si Si Si Si Pt Pt Pt Pt Si Si Si Si Pt Pt Pt Pt Si Si Si Si Pt Pt Pt Pt Si Si Si Si Pt Pt Pt Pt Si Si Si Si Pt Pt Pt Pt Si Si Si Si Pt Pt Pt Pt Si Si Si Si Pt Pt Pt Pt Si Si Si Si Pt Pt Pt Pt Si Si Si Si Pt Pt Pt Pt Si Si Si Si Pt Pt", "substrate_atoms": 90, "positions_from_the_learned_potential_A": [[-13.62, 6.19, 6.94], [-11.91, 9.23, 7.13], [-10.21, 11.15, 7.73], [-11.91, 7.13, 8.82], [-10.21, 9.1, 9.4], [-11.91, 11.99, 9.64], [-11.92, 6.85, 11.53], [-10.21, 9.77, 11.75], [-11.92, 11.73, 12.35], [-10.21, 7.7, 13.45], [-11.92, 9.66, 14.05], [-11.9, 5.73, 14.25], [-10.19, 7.45, 16.16], [-11.88, 10.35, 16.36], [-11.88, 5.46, 16.94], [-11.92, 8.29, 18.05], [-10.18, 10.28, 18.66], [-13.65, 6.35, 18.71], [-10.21, 6.19, 6.94], [-8.51, 9.23, 7.13], [-8.51, 4.29, 7.73], [-8.51, 7.13, 8.82], [-6.81, 9.1, 9.4], [-10.21, 5.13, 9.64], [-8.51, 6.85, 11.53], [-6.81, 9.77, 11.75], [-10.21, 4.88, 12.35], [-6.81, 7.7, 13.45], [-8.51, 9.66, 14.05], [-8.51, 5.73, 14.27], [-6.83, 7.43, 16.18], [-8.49, 10.34, 16.37], [-8.54, 5.46, 16.98], [-8.48, 8.32, 18.09], [-6.78, 10.24, 18.83], [-10.27, 6.44, 18.9], [-6.81, 6.19, 6.94], [-5.1, 9.23, 7.13], [-5.11, 4.29, 7.73], [-5.11, 7.13, 8.82], [-3.4, 9.1, 9.4], [-6.81, 5.13, 9.64], [-5.11, 6.85, 11.53], [-5.11, 2.92, 11.75], [-6.81, 4.88, 12.35], [-3.4, 7.7, 13.45], [-5.11, 9.66, 14.05], [-5.11, 5.73, 14.26], [-3.41, 7.4, 16.16], [-6.85, 3.47, 16.42], [-5.14, 5.44, 17.0], [-5.17, 8.25, 18.14], [-5.12, 3.28, 18.68], [-6.89, 6.26, 18.91], [0.0, 6.19, 6.94], [0.0, 2.37, 7.13], [-13.62, 11.15, 7.73], [0.0, 0.28, 8.82], [-13.62, 9.1, 9.4], [0.0, 5.13, 9.64], [-13.62, 13.71, 11.53], [-13.62, 9.77, 11.75], [0.0, 4.88, 12.35], [-13.62, 7.7, 13.45], [-0.0, 2.81, 14.05], [-13.62, 12.58, 14.25], [-13.62, 7.44, 16.14], [-0.01, 3.47, 16.39], [-13.63, 12.28, 16.93], [0.0, 1.42, 18.04], [-13.62, 10.23, 18.74], [0.02, 6.4, 18.81], [-3.4, 6.19, 6.94], [-3.4, 2.37, 7.13], [-1.7, 4.29, 7.73], [-1.7, 7.13, 8.82], [-1.7, 2.24, 9.4], [-3.4, 5.13, 9.64], [-1.7, 6.85, 11.53], [-1.7, 2.92, 11.75], [-3.4, 4.88, 12.35], [-1.7, 0.85, 13.45], [-3.4, 2.81, 14.05], [-1.7, 5.73, 14.27], [0.01, 7.42, 16.14], [-3.4, 3.48, 16.38], [-1.68, 5.42, 16.99], [-1.71, 8.28, 18.03], [-1.66, 3.32, 18.81], [-3.39, 6.32, 18.77], [-6.82, 4.73, 31.38], [-10.51, 7.3, 31.35], [-4.81, 6.05, 31.46], [-8.18, 6.82, 30.85], [-10.64, 5.51, 29.88], [-5.96, 4.53, 29.24], [-8.36, 5.03, 28.98], [-3.97, 5.88, 28.94], [-10.73, 5.5, 27.43], [-6.31, 6.33, 27.38], [-8.67, 6.84, 27.24], [-3.97, 5.87, 26.57], [-6.42, 4.53, 25.76], [-9.78, 5.31, 25.1], [-4.08, 4.08, 24.95], [-7.73, 6.67, 24.89], [-6.47, 4.54, 23.4], [-10.06, 7.05, 23.29], [-4.4, 5.88, 23.24], [-7.73, 6.65, 22.46], [-10.22, 5.32, 21.4], [-5.46, 4.43, 21.07], [-7.84, 4.8, 20.93], [-3.4, 5.68, 21.14], [-5.97, 8.16, 31.38], [-9.66, 10.73, 31.35], [-5.66, 2.62, 31.46], [-7.32, 10.25, 30.85], [-9.79, 8.94, 29.88], [-5.11, 7.96, 29.24], [-7.51, 8.46, 28.98], [-4.82, 2.45, 28.94], [-9.88, 8.93, 27.43], [-5.46, 9.76, 27.38], [-7.82, 10.27, 27.24], [-4.82, 2.44, 26.57], [-5.56, 7.96, 25.76], [-8.95, 8.72, 25.12], [-3.24, 7.51, 24.92], [-6.87, 10.07, 24.93], [-5.61, 7.99, 23.31], [-9.15, 10.5, 23.39], [-5.25, 2.48, 23.08], [-6.91, 10.03, 22.44], [-9.25, 8.72, 21.58], [-4.47, 7.82, 20.92], [-7.01, 8.25, 20.79], [-4.14, 2.4, 20.89], [-13.2, 13.3, 31.38], [-3.28, 2.16, 31.35], [-12.89, 7.77, 31.46], [-0.94, 1.68, 30.85], [-1.7, 7.23, 29.88], [-12.35, 13.1, 29.24], [0.57, 6.75, 28.98], [-12.06, 7.59, 28.94], [-1.79, 7.22, 27.43], [-14.4, 8.04, 27.38], [-1.44, 1.7, 27.24], [-12.06, 7.59, 26.57], [-12.8, 13.11, 25.76], [-0.84, 7.01, 25.11], [-12.17, 5.78, 24.92], [-0.48, 1.53, 24.92], [-12.79, 13.16, 23.34], [-2.86, 1.96, 23.37], [-12.43, 7.65, 23.13], [-0.54, 1.55, 22.5], [-1.35, 7.11, 21.47], [-11.76, 12.88, 21.03], [1.02, 6.58, 21.06], [-11.48, 7.57, 20.94], [-14.05, 9.87, 31.38], [-2.42, 5.59, 31.35], [-12.04, 11.2, 31.46], [-0.09, 5.11, 30.85], [-2.55, 3.8, 29.88], [-13.2, 9.68, 29.24], [-0.28, 3.32, 28.98], [-11.21, 11.02, 28.94], [-2.64, 3.79, 27.43], [-13.54, 11.47, 27.38], [-0.59, 5.13, 27.24], [-11.2, 11.02, 26.57], [-13.65, 9.68, 25.76], [-1.7, 3.61, 25.12], [-11.32, 9.21, 24.94], [0.39, 4.94, 24.91], [-13.71, 9.72, 23.32], [-1.92, 5.4, 23.4], [-11.6, 11.03, 23.21], [0.29, 4.88, 22.45], [-2.09, 3.62, 21.57], [-12.71, 9.58, 20.94], [0.13, 3.09, 20.81], [-10.59, 10.77, 21.08]], "relaxed_positions_A": [[-13.62, 6.19, 6.94], [-11.91, 9.23, 7.13], [-10.21, 11.15, 7.73], [-11.91, 7.13, 8.82], [-10.21, 9.1, 9.4], [-11.91, 11.99, 9.64], [-11.92, 6.85, 11.53], [-10.21, 9.77, 11.75], [-11.92, 11.73, 12.35], [-10.21, 7.7, 13.45], [-11.92, 9.66, 14.05], [-11.91, 5.73, 14.25], [-10.18, 7.47, 16.18], [-11.87, 10.35, 16.39], [-11.88, 5.47, 16.94], [-11.92, 8.3, 18.06], [-10.17, 10.29, 18.69], [-13.62, 6.35, 18.71], [-10.21, 6.19, 6.94], [-8.51, 9.23, 7.13], [-8.51, 4.29, 7.73], [-8.51, 7.13, 8.82], [-6.81, 9.1, 9.4], [-10.21, 5.13, 9.64], [-8.51, 6.85, 11.53], [-6.81, 9.77, 11.75], [-10.21, 4.88, 12.35], [-6.81, 7.7, 13.45], [-8.51, 9.66, 14.05], [-8.51, 5.73, 14.28], [-6.82, 7.43, 16.21], [-8.49, 10.35, 16.4], [-8.52, 5.45, 17.02], [-8.47, 8.33, 18.13], [-6.73, 10.22, 18.86], [-10.27, 6.46, 18.91], [-6.81, 6.19, 6.94], [-5.1, 9.23, 7.13], [-5.11, 4.29, 7.73], [-5.11, 7.13, 8.82], [-3.4, 9.1, 9.4], [-6.81, 5.13, 9.64], [-5.11, 6.85, 11.53], [-5.11, 2.92, 11.75], [-6.81, 4.88, 12.35], [-3.4, 7.7, 13.45], [-5.11, 9.66, 14.05], [-5.11, 5.74, 14.28], [-3.4, 7.41, 16.17], [-6.84, 3.47, 16.43], [-5.12, 5.42, 17.01], [-5.13, 8.22, 18.14], [-5.11, 3.25, 18.72], [-6.88, 6.28, 18.95], [0.0, 6.19, 6.94], [0.0, 2.37, 7.13], [-13.62, 11.15, 7.73], [0.0, 0.28, 8.82], [-13.62, 9.1, 9.4], [0.0, 5.13, 9.64], [-13.62, 13.71, 11.53], [-13.62, 9.77, 11.75], [0.0, 4.88, 12.35], [-13.62, 7.7, 13.45], [0.0, 2.81, 14.05], [-13.62, 12.59, 14.25], [-13.6, 7.45, 16.13], [0.0, 3.46, 16.4], [-13.6, 12.29, 16.93], [0.01, 1.41, 18.04], [-13.62, 10.2, 18.76], [0.08, 6.35, 18.83], [-3.4, 6.19, 6.94], [-3.4, 2.37, 7.13], [-1.7, 4.29, 7.73], [-1.7, 7.13, 8.82], [-1.7, 2.24, 9.4], [-3.4, 5.13, 9.64], [-1.7, 6.85, 11.53], [-1.7, 2.92, 11.75], [-3.4, 4.88, 12.35], [-1.7, 0.85, 13.45], [-3.4, 2.81, 14.05], [-1.7, 5.73, 14.27], [0.01, 7.42, 16.15], [-3.4, 3.47, 16.41], [-1.66, 5.43, 16.99], [-1.67, 8.28, 18.09], [-1.59, 3.32, 18.83], [-3.37, 6.29, 18.8], [-6.88, 4.76, 31.41], [-10.58, 7.34, 31.38], [-4.88, 6.09, 31.49], [-8.24, 6.86, 30.87], [-10.7, 5.55, 29.91], [-6.03, 4.57, 29.27], [-8.43, 5.07, 29.01], [-4.04, 5.91, 28.97], [-10.8, 5.54, 27.46], [-6.38, 6.36, 27.41], [-8.74, 6.88, 27.27], [-4.04, 5.91, 26.6], [-6.48, 4.57, 25.79], [-9.8, 5.33, 25.13], [-4.13, 4.12, 24.99], [-7.77, 6.7, 24.91], [-6.48, 4.58, 23.43], [-10.08, 7.06, 23.31], [-4.42, 5.94, 23.26], [-7.75, 6.64, 22.47], [-10.22, 5.33, 21.4], [-5.44, 4.43, 21.12], [-7.82, 4.81, 20.95], [-3.42, 5.72, 21.15], [-6.03, 8.19, 31.41], [-9.73, 10.77, 31.38], [-5.73, 2.66, 31.49], [-7.39, 10.29, 30.87], [-9.85, 8.98, 29.91], [-5.18, 8.0, 29.27], [-7.58, 8.49, 29.01], [-4.89, 2.48, 28.97], [-9.95, 8.96, 27.46], [-5.53, 9.79, 27.41], [-7.89, 10.31, 27.27], [-4.89, 2.48, 26.6], [-5.63, 8.0, 25.79], [-8.99, 8.75, 25.12], [-3.27, 7.55, 24.98], [-6.9, 10.1, 24.95], [-5.62, 8.04, 23.37], [-9.16, 10.56, 23.41], [-5.25, 2.5, 23.14], [-6.92, 10.05, 22.48], [-9.3, 8.74, 21.62], [-4.57, 7.87, 20.94], [-7.08, 8.27, 20.86], [-4.2, 2.35, 20.95], [-13.27, 13.34, 31.41], [-3.34, 2.19, 31.38], [-12.96, 7.8, 31.49], [-1.01, 1.72, 30.87], [-1.77, 7.26, 29.91], [-12.41, 13.14, 29.27], [0.5, 6.78, 29.01], [-12.13, 7.63, 28.97], [-1.86, 7.25, 27.46], [-14.46, 8.08, 27.41], [-1.51, 1.73, 27.27], [-12.12, 7.62, 26.6], [-12.87, 13.14, 25.79], [-0.87, 7.05, 25.13], [-12.17, 5.81, 24.97], [-0.51, 1.55, 24.93], [-12.77, 13.16, 23.42], [-2.87, 2.04, 23.43], [-12.48, 7.66, 23.17], [-0.57, 1.55, 22.53], [-1.32, 7.14, 21.51], [-11.78, 12.9, 21.02], [1.03, 6.61, 21.09], [-11.52, 7.58, 20.99], [-14.12, 9.91, 31.41], [-2.49, 5.62, 31.38], [-12.11, 11.23, 31.49], [-0.16, 5.14, 30.87], [-2.62, 3.83, 29.91], [-13.27, 9.71, 29.27], [-0.35, 3.35, 29.01], [-11.27, 11.05, 28.97], [-2.71, 3.82, 27.46], [-13.61, 11.51, 27.41], [-0.65, 5.16, 27.27], [-11.27, 11.05, 26.6], [-13.72, 9.71, 25.79], [-1.75, 3.62, 25.13], [-11.35, 9.24, 24.95], [0.34, 4.96, 24.92], [-13.73, 9.73, 23.37], [-1.97, 5.47, 23.44], [-11.63, 11.05, 23.22], [0.27, 4.89, 22.45], [-2.13, 3.68, 21.63], [-12.74, 9.59, 20.95], [0.1, 3.07, 20.83], [-10.61, 10.76, 21.1]], "largest_force_eV_per_A": 0.053}, "notes_on_the_results": {"warnings": ["NbAs₂ has few states at its Fermi level, which its faces, strain or doping can therefore move, and it's calculated without spin–orbit coupling."]}, "run_times": ["structure search with the learned potential PET-MAD and D3 (186 atoms): 220 s on 16 vCPUs (AMD EPYC).", "r²SCAN+rVV10 relaxation of a slab in our DFT code, 3 runs (90 to 186 atoms): 89 to 695 s each on 16 vCPUs (AMD EPYC).", "r²SCAN+rVV10 single point of a slab in our DFT code (186 atoms): 511 s on 60 vCPUs (AMD EPYC).", "r²SCAN+rVV10 single point of a slab in our DFT code, 2 runs (90 to 96 atoms): 200 to 297 s each on 16 vCPUs (AMD EPYC)."]}